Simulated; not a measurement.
{"formula": "SnTeI6", "space_group": "C2/m", "property": "electric field gradients and quadrupole couplings", "method": {"name": "r²SCAN+rVV10", "program": "dft", "known_error": "In our tests on 74 crystals, 83 quadrupole couplings of various elements lay typically 10% from the measured ones, and within 25% four times in five, though small ones can be far off."}, "notes": ["The gradients are for atoms at rest. Vzz is the tensor's principal value of largest size. A coupling is the size of eQVzz/h, for the isotope's tabulated quadrupole moment Q (Stone, IAEA, INDC(NDS)-0833, 2021). A site's number counts its element's sites in the structure's order.", "Spin–orbit coupling is left out, which can move the gradients at and beside Sn, Te and I. In our tests it moved some heavy elements' by next to nothing, and Bi's in Bi₂Se₃ by over half."], "caution": "Some of these results are doubtful; see the notes after them.", "values": {"sites": {"Sn": {"Vzz_1e21_V_per_m2": -15.6, "asymmetry": 0.07}, "Te": {"Vzz_1e21_V_per_m2": -67.4, "asymmetry": 0.05}, "I1": {"Vzz_1e21_V_per_m2": 93.0, "asymmetry": 0.06, "Vzz_axis": "towards a neighbouring Sn", "isotope": "127I", "quadrupole_coupling_size_MHz": 1546, "highest_NQR_line_MHz": 464}, "I2": {"Vzz_1e21_V_per_m2": -51.1, "asymmetry": 0.79, "Vzz_axis": "at 90° to its shortest bond (to Te)", "isotope": "127I", "quadrupole_coupling_size_MHz": 850, "highest_NQR_line_MHz": 233}}}, "structure": {"cell": {"a": 7.378, "b": 12.506, "c": 7.424, "beta": 110.31}, "sites": [["Sn", "2a", 0, 0, 0], ["Te", "2d", 0, 0.5, 0.5], ["I", "4i", 0.2308, 0, 0.7632], ["I", "8j", 0.2372, 0.3282, 0.7458]], "relaxed_in": "r²SCAN+rVV10", "starting_structure": "a calculated one from the Alexandria database"}, "ground_state": {"method": "r²SCAN+rVV10", "program": "dft", "energy_above_hull_meV_per_atom": 45, "magnetic_order": "none"}, "notes_on_the_results": {"notes": ["By Löwdin's projections, I1's p orbital along the axis of Vzz holds 1.32 electrons, and the two across it 1.94 each on average; I2's p orbital along the axis of Vzz holds 1.95 electrons, and the two across it 1.60 each on average. These counts move charge from anions to cations, so they compare only between sites with like neighbours, and to about 0.03 electron. In our tests such counts followed large changes of a gradient, but not always those of about 10%.", "At Sn and Te, a coarser mesh of k-points may change the gradient by up to a quarter, or by 0.04 × 10²¹ V/m² where it is small.", "The remaining notes are on the crystal's structure and ground state.", "The ground state's bands, in r²SCAN+rVV10, touch or overlap only slightly, and that functional can close a real gap."]}, "run_times": {"this_property": ["r²SCAN+rVV10 single point with electric field gradients, 2 runs (8 atoms): 21 s (1,440 k-points) and 30 s (576 k-points) on 16 vCPUs.", "r²SCAN+rVV10 single point (8 atoms, 256 k-points): 25 s on 16 vCPUs (Intel Xeon).", "Together these used 20 vCPU-minutes."]}}